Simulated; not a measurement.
{"formula": "Rh2S3", "space_group": "Pbcn", "property": "relaxed structure and ground state", "method": {"name": "vdW-DF2", "program": "VASP 6.6.1", "in_general": "The crystal is relaxed with density functional theory in VASP, a plane-wave PAW code, using vdW-DF2, a nonlocal van der Waals functional, with spin. DFT starts from a learned potential's guess (PET-MAD or PET-OMat) where that lies near the starting structure, and from the starting structure too where the guess goes far. A few collinear magnetic orders are tried wherever a moment survives, and the relaxation keeps the starting symmetry unless such an order lowers it. All this is at 0 K, for perfectly ordered crystals, without zero-point energy, spin–orbit coupling or a Hubbard U. VASP gives the energies, forces and stresses, and our own optimiser moves the atoms and the cell, with the stress corrected for the finite cutoff."}, "values": {"volume_Å3_per_atom": 17.64, "density_g_per_cm3": 5.68, "formation_energy_eV_per_atom": -0.492, "band_gap_eV": 0.12, "least_direct_gap_eV": 0.12, "magnetic_order": "none"}, "structure": {"cell": {"a": 8.849, "b": 6.229, "c": 6.402}, "sites": [["Rh", "8d", 0.1059, 0.2481, 0.0323], ["S", "4c", 0, 0.5494, 0.25], ["S", "8d", 0.1513, 0.1092, 0.3938]], "relaxed_in": "vdW-DF2", "starting_structure": "a measured one from the Crystallography Open Database", "before_relaxation": {"space_group": "Pbcn", "cell": {"a": 8.462, "b": 5.985, "c": 6.138}, "sites": [["Rh", "8d", 0.1065, 0.2483, 0.0338], ["S", "4c", 0, 0.5475, 0.25], ["S", "8d", 0.1518, 0.1094, 0.393]]}}, "measured": ["Measured at an unlisted temperature: a = 8.462 Å, b = 5.985 Å and c = 6.138 Å (Parthé et al., Acta Crystallographica, 1967; COD 9007492). The relaxed volume is 13.5% larger. In the measured cell, the relaxed fractional coordinates put every atom within 0.02 Å of its measured place."], "notes_on_the_results": {"notes": ["Relaxed Rh₂S₃: space group Pbcn, 20 atoms in the primitive cell, 17.64 Å³ per atom, 5.68 g/cm³", "Neighbours: Rh has 6 S at 2.39 to 2.52 Å [RhS₆ octahedron, angles 79 to 108°]. S1 has 4 Rh (2 at 2.39 and 2 at 2.52 Å). S2 has 4 Rh at 2.43 to 2.50 Å. The shortest Rh–Rh distance is 3.36 Å.", "Formation energy: −0.492 eV per atom, from fcc Rh (space group Fm-3m) and orthorhombic S₈ (space group Fddd).", "Magnetism: no moments survive from a start with parallel spins.", "Band gap (vdW-DF2): 0.12 eV, direct, at Γ."]}, "run_times": {"this_calculation": ["VASP, vdW-DF2 single point, 3 runs (20 atoms): from 84 s (3×3×3 k-mesh, spin-polarised, light settings) to 1.7 min (64 k-points) on 32 vCPUs, summing to 4.8 min.", "The learned potential PET-OMat, finite-difference Hessian to precondition DFT's relaxation (20 atoms): 11 s on 4 vCPUs (Intel Xeon).", "VASP, vdW-DF2 relaxation (20 atoms, 72 k-points, 4 steps): 5.4 min on 32 vCPUs (AMD EPYC).", "VASP, vdW-DF2 single point with band energies (20 atoms, 72 k-points, bands at 106 k-points): 4.3 min on 32 vCPUs (Intel Xeon).", "Together these used 7.7 vCPU-hours."]}}